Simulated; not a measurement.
{"formula": "TlBiCdSe3", "space_group": "P2_1/m", "property": "electric field gradients and quadrupole couplings", "method": {"name": "r²SCAN+rVV10", "program": "dft", "known_error": "In our tests on 74 crystals, 83 quadrupole couplings of various elements lay typically 10% from the measured ones, and within 25% four times in five, though small ones can be far off."}, "notes": ["The gradients are for atoms at rest. Vzz is the tensor's principal value of largest size. A coupling is the size of eQVzz/h, for the isotope's tabulated quadrupole moment Q (Stone, IAEA, INDC(NDS)-0833, 2021, and for Bi arXiv:2503.19488). A site's number counts its element's sites in the structure's order. The gradients are calculated with harder PAW data than usual, which can change the gradients at elements other than Bi by about a tenth.", "Spin–orbit coupling is left out, which can move the gradients at and beside Tl and Bi. In our tests it moved some heavy elements' by next to nothing, and Bi's in Bi₂Se₃ by over half.", "The remaining notes are on the crystal's structure and ground state.", "Without spin–orbit coupling, the gap in r²SCAN+rVV10 of a compound of Pb, Bi or Po can be far wider than the real one, as it is in PbTe and Bi₂Te₃.", "With spin–orbit coupling a gap in r²SCAN+rVV10 is usually too narrow, so it needn't be nearer the real one than the gap without."], "structure": {"cell": {"a": 8.714, "b": 4.301, "c": 9.738, "beta": 102.73}, "sites": [["Tl", "2e", 0.2006, 0.25, 0.2368], ["Bi", "2e", 0.6712, 0.25, 0.1269], ["Cd", "2e", 0.0882, 0.25, 0.6107], ["Se", "2e", 0.1042, 0.25, 0.8851], ["Se", "2e", 0.5581, 0.25, 0.8382], ["Se", "2e", 0.7753, 0.25, 0.4729]], "relaxed_in": "r²SCAN+rVV10", "starting_structure": "a calculated one from the Alexandria database"}, "values": {"sites": {"Tl": {"Vzz_1e21_V_per_m2": 6.47, "asymmetry": 0.21}, "Bi": {"Vzz_1e21_V_per_m2": -8.89, "asymmetry": 0.02, "Vzz_axis": "towards a neighbouring Se", "isotope": "209Bi", "quadrupole_coupling_size_MHz": 90.7, "highest_NQR_line_MHz": 15.1}, "Cd": {"Vzz_1e21_V_per_m2": 3.08, "asymmetry": 0.24}, "Se1": {"Vzz_1e21_V_per_m2": -3.64, "asymmetry": 0.74}, "Se2": {"Vzz_1e21_V_per_m2": 8.14, "asymmetry": 0.08}, "Se3": {"Vzz_1e21_V_per_m2": -3.41, "asymmetry": 0.22}}}, "ground_state": {"method": "r²SCAN+rVV10", "program": "dft", "energy_above_hull_meV_per_atom": 55, "magnetic_order": "none"}, "notes_on_the_results": {"notes": ["By Löwdin's projections, Bi's p orbital along the axis of Vzz holds 0.79 electrons, and the two across it 0.77 each on average. These counts move charge from anions to cations, so they compare only between sites with like neighbours, and to about 0.03 electron. In our tests an imbalance of under 0.2 electron followed the gradient poorly."]}, "run_times": {"this_property": ["r²SCAN+rVV10 single point with electric field gradients (12 atoms, 120 k-points, 800 eV cutoff): 45 s on 16 vCPUs (Intel Xeon).", "r²SCAN+rVV10 single point (12 atoms, 120 k-points): 9 s on 16 vCPUs (AMD EPYC).", "Together these used 14 vCPU-minutes."]}}